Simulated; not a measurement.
{"formula": "YMg3Zn8", "space_group": "R3m", "property": "relaxed structure and formation energy", "method": {"name": "r²SCAN", "program": "dft", "known_error": "On alloys and other crystals with few anions or none in our tests, it missed measured formation enthalpies by 0.05 eV per atom and volumes by 1.5% on average. Its competing phases and elements may have used any of our builds. Put on one zero, their energies agreed within 0.13 meV per atom in nine of ten, but about one magnetic run in fifty ended in another state."}, "notes": ["A learned potential took the relaxation's first steps, and DFT finished it. No distortion of lower symmetry was looked for, except any that an order of spins or orbitals brings, so the crystal may be unstable against one.", "The hull is built from a list of measured and predicted phases of these elements, in the same method. Most of those were relaxed by a learned potential and then loosely by DFT, which in a few left the potential's cell as it was.", "In our tests the cohesive energies of 22 transition metals missed by 0.4 eV per atom on average, and a compound carries its elements' errors in proportion.", "The states at the Fermi level are averaged over about 0.1 eV.", "A label such as Mg1 counts that element's sites, in the structure's order.", "The formation energy is relative to hcp Y (ferromagnetic in r²SCAN, unlike the real metal; the moments lower that metal by about 40 meV per Y atom), hcp Mg and hcp Zn.", "Our list of phases has no other structure of this formula, so none was compared."], "values": {"formation_energy_eV_per_atom": -0.217, "energy_above_hull_meV_per_atom": 31, "cohesive_energy_eV_per_atom": 1.97, "band_gap_eV": 0.0, "states_at_fermi_level_per_eV_per_atom": 0.3, "unenhanced_sommerfeld_coefficient_mJ_per_K2_per_mol_of_atoms": 0.72, "density_g_per_cm3": 5.62, "volume_Å3_per_atom": 16.86, "magnetic_order": "none", "dimensions_of_bonding": 3, "is_polar": true, "nearest_neighbours_Å": {"Zn–Zn": 2.57, "Mg–Zn": 2.99, "Y–Zn": 3.06}, "neighbours": {"Y": "12 Zn (3 at 3.06, 6 at 3.09 and 3 at 3.13 Å) and 4 Mg at 3.24 Å", "Mg1": "12 Zn (3 at 3.00, 3 at 3.05 and 6 at 3.06 Å), 3 Mg at 3.17 Å and 1 Y at 3.24 Å", "Mg2": "12 Zn (3 at 2.99, 3 at 3.05 and 6 at 3.06 Å) and 4 Mg (1 at 3.14 and 3 at 3.17 Å)", "Mg3": "12 Zn (6 at 3.03, 3 at 3.08 and 3 at 3.23 Å), 1 Mg at 3.14 Å and 3 Y at 3.24 Å", "Zn1": "6 Zn (3 at 2.65 and 3 at 2.67 Å), 3 Y at 3.06 Å and 3 Mg at 3.08 Å [icosahedron]", "Zn2": "6 Zn (3 at 2.57 and 3 at 2.59 Å) and 6 Mg at 3.05 Å [icosahedron]", "Zn3": "6 Zn (3 at 2.59, 2 at 2.63 and 1 at 2.67 Å), 4 Mg (1 at 2.99, 2 at 3.06 and 1 at 3.23 Å) and 2 Y at 3.09 Å [icosahedron]", "Zn4": "6 Zn (1 at 2.57, 4 at 2.61 and 1 at 2.65 Å), 5 Mg (1 at 3.00, 2 at 3.03 and 2 at 3.06 Å) and 1 Y at 3.13 Å [icosahedron]"}, "lowest_mixture_of_other_formulas": [{"formula": "YMgZn5", "space_group": "Pnma", "share_of_atoms": 0.583, "formation_energy_eV_per_atom": -0.318, "structure_is_by_analogy": true}, {"formula": "MgZn2", "space_group": "P6_3/mmc", "share_of_atoms": 0.375, "formation_energy_eV_per_atom": -0.165, "structure_is_from": "the Materials Project"}, {"formula": "Mg", "share_of_atoms": 0.042}], "energy_above_that_mixture_meV_per_atom": 31}, "structure": {"cell": {"a": 5.217, "c": 25.751}, "sites": [["Y", "3a", 0, 0, 0], ["Mg", "3a", 0, 0, 0.1259], ["Mg", "3a", 0, 0, 0.498], ["Mg", "3a", 0, 0, 0.6199], ["Zn", "3a", 0, 0, 0.3113], ["Zn", "3a", 0, 0, 0.8124], ["Zn", "9b", 0.1654, 0.8346, 0.3973], ["Zn", "9b", 0.1669, 0.8331, 0.8934]], "relaxed_in": "r²SCAN", "before_relaxation": {"source": "a calculated one from the Alexandria database", "space_group": "R3m", "cell": {"a": 5.301, "c": 25.896}, "sites": [["Y", "3a", 0, 0, 0], ["Mg", "3a", 0, 0, 0.1255], ["Mg", "3a", 0, 0, 0.4982], ["Mg", "3a", 0, 0, 0.6208], ["Zn", "3a", 0, 0, 0.3116], ["Zn", "3a", 0, 0, 0.8121], ["Zn", "9b", 0.1655, 0.8345, 0.3971], ["Zn", "9b", 0.1671, 0.8329, 0.8935]]}}, "notes_on_the_results": {"notes": ["No lower state came from starting with parallel spins."]}, "run_times": {"relaxation_and_ground_state": ["The learned potential PET-MAD, first guess at the structure, which DFT may not use (12 atoms): 11 s on 4 vCPUs (AMD EPYC).", "r²SCAN single point, 5 runs (12 atoms): from 7 s (196 k-points, light settings) to 16 s (49 k-points, spin-polarised) on 4 vCPUs (AMD EPYC), summing to 64 s.", "r²SCAN relaxation, 2 runs (12 atoms): 9 s (196 k-points, 4 steps) and 15 s (500 k-points, 5 steps) on 16 vCPUs (AMD EPYC).", "r²SCAN single point with band energies (12 atoms, 256 k-points, bands at 150 k-points): 18 s on 16 vCPUs (AMD EPYC).", "Together these used 16 vCPU-minutes."]}}